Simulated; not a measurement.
{"formula": "La4PdPt2", "space_group": "C2/m", "property": "optical response and colour of a metal", "method": {"name": "r²SCAN", "program": "dft", "known_error": "In our tests on 21 metals, its reflectance near 633 nm missed the measured one by 4 percentage points in the median, but by 19 to 28 in copper, TiN and AuAl₂, and in an earlier test by 38 in VN."}, "notes": ["The spectrum is that of independent particles, without local fields or spin–orbit coupling. The free electrons' damping isn't calculated, but taken as 0.1 eV. The transitions between bands are smeared by 0.1 eV, and their lifetimes, which would smooth peaks and dips, are left out.", "A reflectance is a flat surface's at normal incidence, and the colour is that of its mirror reflection in daylight. They and ε are means over polarisations. The film is free-standing and has that mean ε, and the sunlight is AM1.5G. The sphere is far smaller than the wavelength, and a value for a range is a mean over photon energy.", "r²SCAN misplaces the f levels of La, so the transitions from or to them are unreliable.", "The lowest plasmon is taken as the first energy at which ε₁ rises through zero with an ε₂ under 2, or under 5 if that zero is sharp. The strongest peak of energy loss can lie far higher. Over 8 eV ε₁ often grazes zero, so the plasmon can be many eV wide, and another zero could have counted. Its energy hasn't been tested against measurement."], "values": {"unscreened_plasma_energy_of_free_electrons_eV": 2.85, "least_unscreened_plasma_energy_over_polarisations_eV": 2.66, "polarisation_of_plasmon_and_onset": "in the direction in which the crystal conducts best", "lowest_plasmon_eV": 10.71, "interband_onset_eV": null, "reflectance_percent": {"450 nm": 40, "550 nm": 50, "633 nm": 52, "650 nm": 53}, "permittivity_at_633_nm": {"ε1": -2.9, "ε2": 14}, "interband_ε2": {"0.5 eV": 70, "0.75 eV": 49, "1 eV": 34, "1.25 eV": 26, "1.5 eV": 19, "2 eV": 14, "3 eV": 7.3, "5 eV": 8.1}, "plasmonic_quality_−ε1/ε2_at_633_nm": 0.21, "colour_CIELAB": {"L*": 76, "a*": -1, "b*": 10, "C*": 10}, "sunlight_absorbed_by_an_opaque_piece_percent": 44, "daylight_through_a_10_nm_film_percent": 35, "width_of_hyperbolic_range_eV": 0.0, "absorption_of_a_small_sphere_in_water_um2_per_um3": {"400 to 700 nm": 24, "700 to 1350 nm": 6.6}, "mean_interband_ε2_from_800_to_2500_nm": 38}, "structure": {"cell": {"a": 14.749, "b": 4.387, "c": 7.407, "beta": 118.56}, "sites": [["La", "4i", 0.1453, 0, 0.7856], ["La", "4i", 0.3875, 0, 0.6931], ["Pd", "2a", 0, 0, 0], ["Pt", "4i", 0.2268, 0, 0.236]], "relaxed_in": "r²SCAN", "starting_structure": "a calculated one from the Alexandria database"}, "ground_state": {"method": "r²SCAN", "program": "dft", "energy_above_hull_meV_per_atom": 59, "magnetic_order": "none"}, "notes_on_the_results": {"notes": ["The free electrons' plasma energy is 2.85 eV (3.1 at 4° from a, 2.8 along b and 2.7 nearly perpendicular to the ab plane). The plasmon is given for light polarised in the direction in which the crystal conducts best. That polarisation's ε₁ first rises through zero at 3.12 eV, but with an ε₂ of 7.7 that is too damped to count as a plasmon. The lowest zero that is sharp, or has little loss, is the plasmon at 10.71 eV.", "Up to 8 eV, the mean ε₂ of the transitions between bands has a local peak of 11 at 4.4 eV. For light polarised in the direction in which the crystal conducts best, the ε₂ of the transitions between bands is already over 1 at 0.3 eV, the lowest energy that is looked at, so no onset is given. A clear window, in which it stays under 1 just above the plasmon, is looked for only where the plasmon lies under 5 eV.", "At 633 nm, depending on the polarisation, the reflectance runs from 51 to 54%, a contrast of 3 points.", "The absorption of a small sphere of it in water has no strong, clear peak between 0.5 and 5 eV, but rises to 65 μm² per μm³ by 5 eV. The sphere's plasmon needs ε₁ near −3.5 and a small ε₂.", "From 2.66 eV to 4.47 eV, ε₁ is negative for one polarisation and positive for another, and that is the widest of several such stretches. But to count as hyperbolic it has to be larger in size than ε₂ in both, and no such range is 0.05 eV wide. Within that stretch it comes nearest at 2.94 eV, where ε is −2.4 + 8.9i at 39° from a and 1.7 + 6.1i at 11° from c."]}, "run_times": {"this_property": ["r²SCAN single point with independent-particle optics (7 atoms, 288 k-points, 144-point k-mesh for the optics, 171 bands, k·p interpolation between the k-points): 2.1 min on 4 vCPUs (AMD EPYC)."]}}